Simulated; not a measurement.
{"formula": "La12In3Al", "space_group": "P4/mmm", "property": "magnetic moments under pressure", "method": {"name": "r²SCAN, from cells of slightly less and more volume with the shape and atoms relaxed, at 0 K", "program": "dft", "known_error": "In our tests of r²SCAN on three strongly magnetic metals, the net moment's fall with pressure was within 12% of the measured one in two of them, but three times too small in YFe₂, and in 29 crystals whose d ln m/d ln V was 1 or more, another meta-GGA found no magnetic order in half, and typically differed by a factor of two in the rest."}, "caution": "The crystal's structure or ground state is in some doubt; see the notes after the results.", "values": {"log_moment_slope_with_log_volume": 12.6, "hydrostatic_bulk_modulus_GPa": 36.3}, "structure": {"cell": {"a": 5.056, "c": 20.231}, "sites": [["La", "1a", 0, 0, 0], ["La", "1b", 0, 0, 0.5], ["La", "2g", 0, 0, 0.2532], ["La", "4i", 0, 0.5, 0.1262], ["La", "4i", 0, 0.5, 0.379], ["In", "1c", 0.5, 0.5, 0], ["In", "2h", 0.5, 0.5, 0.2517], ["Al", "1d", 0.5, 0.5, 0.5]], "relaxed_in": "r²SCAN", "starting_structure": "a calculated one from the Alexandria database"}, "ground_state": {"method": "r²SCAN", "program": "dft", "energy_above_hull_meV_per_atom": 15, "magnetic_order": "ferromagnetic", "kind_of_order_is_decided_in_this_method": false}, "notes_on_the_results": {"notes": ["With 2% less and more volume (steps of 0.02 in ln V), and the shape and atoms relaxed, in the same magnetic order, the pressure changes by +0.76 and −0.69 GPa, which is a bulk modulus of 36.3 GPa. Each 1% of volume changes a by 0.33% and c by 0.34%.", "The integral of the spin density's size, which is 0.19 μB per atom, changes by −24.97% when squeezed and by +25.45% when stretched, so d ln m/d ln V is 12.60. The net moment changes by −0.684 and +0.686 μB per formula unit.", "The remaining notes are on the crystal's structure and ground state.", "The magnetic order is undecided, since the lowest states are too close to rank with confidence. DFT often gives a metal weak moments that the real one lacks, so this one's may not be real."]}, "run_times": {"this_property": ["r²SCAN relaxation in a fixed cell, 5 runs (16 atoms, 196 k-points, spin-polarised): from 41 s (1 step) to 4.4 min (3 steps) on 16 vCPUs, summing to 11 min."]}}